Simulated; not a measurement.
{"formula": "Y6MgIn", "space_group": "Pm-3", "property": "relaxed structure and formation energy", "method": {"name": "r²SCAN", "program": "dft", "known_error": "On alloys and other crystals with few anions or none in our tests, it missed measured formation enthalpies by 0.05 eV per atom and volumes by 1.5% on average. Its competing phases and elements may have used any of our builds. Put on one zero, their energies agreed within 0.13 meV per atom in nine of ten, but about one magnetic run in fifty ended in another state."}, "notes": ["The hull is built from a list of measured and predicted phases of these elements, in the same method. Most of those were relaxed by a learned potential and then loosely by DFT, which in a few left the potential's cell as it was.", "In our tests the cohesive energies of 22 transition metals missed by 0.4 eV per atom on average, and a compound carries its elements' errors in proportion.", "The states at the Fermi level are averaged over about 0.1 eV.", "The formation energy is relative to hcp Y (ferromagnetic in r²SCAN, unlike the real metal; the moments lower that metal by about 40 meV per Y atom), hcp Mg and tetragonal In.", "Our list of phases has no other structure of this formula, so none was compared."], "values": {"formation_energy_eV_per_atom": -0.112, "energy_above_hull_meV_per_atom": 102, "cohesive_energy_eV_per_atom": 3.72, "band_gap_eV": 0.0, "states_at_fermi_level_per_eV_per_atom": 0.78, "unenhanced_sommerfeld_coefficient_mJ_per_K2_per_mol_of_atoms": 1.84, "density_g_per_cm3": 4.68, "volume_Å3_per_atom": 29.81, "magnetic_order": "none", "dimensions_of_bonding": 3, "is_polar": false, "nearest_neighbours_Å": {"Y–Y": 3.04, "Y–In": 3.45, "Y–Mg": 3.48}, "neighbours": {"Y": "10 Y (1 at 3.04, 1 at 3.16 and 8 at 3.80 Å), 2 In at 3.45 Å and 2 Mg at 3.48 Å", "Mg": "12 Y at 3.48 Å [icosahedron]", "In": "12 Y at 3.45 Å [icosahedron]"}, "lowest_mixture_of_other_formulas": [{"formula": "Y2In", "space_group": "P6_3/mmc", "share_of_atoms": 0.375, "formation_energy_eV_per_atom": -0.495, "structure_is_from": "the Materials Project"}, {"formula": "Y", "share_of_atoms": 0.375}, {"formula": "YMg", "space_group": "Pm-3m", "share_of_atoms": 0.25, "formation_energy_eV_per_atom": -0.112, "structure_is_from": "the Materials Project"}], "energy_above_that_mixture_meV_per_atom": 102}, "structure": {"cell": {"a": 6.201}, "sites": [["Y", "6f", 0.2549, 0, 0.5], ["Mg", "1a", 0, 0, 0], ["In", "1b", 0.5, 0.5, 0.5]], "relaxed_in": "r²SCAN", "before_relaxation": {"source": "a calculated one from the Alexandria database", "space_group": "R-3", "cell": {"a": 8.842, "c": 10.582}, "sites": [["Y", "18f", 0.0108, 0.2508, 0.7354], ["Mg", "3a", 0, 0, 0], ["In", "3b", 0, 0, 0.5]]}}, "notes_on_the_results": {"notes": ["DFT reaches this structure both by itself and after a learned potential has taken the relaxation's first steps. No distortion of lower symmetry was looked for, except any that an order of spins or orbitals brings, so the crystal may be unstable against one.", "The crystal's relaxation began in space group R-3 with 8 atoms in the primitive cell, and ended within 0.03 Å of the higher symmetry of space group Pm-3.", "No lower state came from starting with parallel or opposed spins."]}, "run_times": {"relaxation_and_ground_state": ["The learned potential PET-MAD, first guess at the structure, which DFT may not use (8 atoms): 13 s on 4 vCPUs (AMD EPYC).", "r²SCAN single point, 8 runs (8 atoms): from 8 s (196 k-points, light settings) to 50 s (196 k-points, spin-polarised, light settings) on 4 vCPUs (Intel Xeon), summing to 2.5 min.", "r²SCAN single point, 5 runs (spin-polarised, light settings): from 9 s (16 atoms, 98 k-points) to 28 s (8 atoms, 196 k-points) on 16 vCPUs, summing to 89 s.", "r²SCAN relaxation, 2 runs (8 atoms): 11 s (196 k-points, 8 steps) and 33 s (432 k-points, 9 steps) on 16 vCPUs (Intel Xeon).", "r²SCAN relaxation (8 atoms, 54 k-points, 4 steps): 9 s on 4 vCPUs (Intel Xeon).", "r²SCAN single point with band energies (8 atoms, 196 k-points, bands at 148 k-points): 17 s on 16 vCPUs (Intel Xeon).", "Together these used 52 vCPU-minutes."]}}